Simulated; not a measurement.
{"formula": "Zr2Ni2Ge", "space_group": "C2/c", "property": "electric field gradients and quadrupole couplings", "method": {"name": "r²SCAN", "program": "our DFT code", "known_error": "In our tests on 74 crystals, 83 quadrupole couplings of various elements lay typically 10% from the measured ones, and within 25% four times in five, though small ones can be far off."}, "notes": ["The gradients are for atoms at rest. Vzz is the tensor's principal value of largest size. A coupling is the size of eQVzz/h, for the isotope's tabulated quadrupole moment Q (Stone, IAEA, INDC(NDS)-0833, 2021).", "The gradient at Ni is less sure than the known error says. In our repeats of gradients over 0.3 × 10²¹ V/m² that passed our other checks, our DFT code's and VASP's sizes differed by over a quarter at 17 of 48 sites of Ni and 12 of 44 of Ir, against 4% of all others."], "caution": "Some of these results are doubtful; see the notes after them.", "structure": {"cell": {"a": 8.91, "b": 5.157, "c": 7.079, "beta": 103.78}, "sites": [["Zr", "8f", 0.1495, 0.1315, 0.147], ["Ni", "8f", 0.1346, 0.3728, 0.4985], ["Ge", "4e", 0, 0.6734, 0.25]], "relaxed_in": "r²SCAN", "starting_structure": "a calculated one from the Alexandria database"}, "values": {"sites": {"Zr": {"Vzz_1e21_V_per_m2": -2.28, "asymmetry": 0.72, "isotope": "91Zr", "quadrupole_coupling_size_MHz": 9.71, "highest_NQR_line_MHz": 2.69}, "Ni": {"Vzz_1e21_V_per_m2": -2.57, "asymmetry": 0.28, "isotope": "61Ni", "quadrupole_coupling_size_MHz": 10.1, "highest_NQR_line_MHz": 5.11}, "Ge": {"Vzz_1e21_V_per_m2": -2.66, "asymmetry": 0.19, "Vzz_axis": "along c", "isotope": "73Ge", "quadrupole_coupling_size_MHz": 12.6, "highest_NQR_line_MHz": 2.09}}}, "ground_state": {"method": "r²SCAN", "program": "our DFT code", "energy_above_hull_meV_per_atom": 89, "magnetic_order": "none"}, "notes_on_the_results": {"notes": ["By Löwdin's projections, Ge's p orbital along the axis of Vzz holds 1.14 electrons, and the two across it 1.12 each on average. These counts move charge from anions to cations, so they compare only between sites with like neighbours, and to about 0.03 electron. In our tests an imbalance of under 0.2 electron followed the gradient poorly.", "At Zr and Ni, a coarser mesh of k-points may change the gradient by up to a quarter, or by 0.04 × 10²¹ V/m² where it is small."]}, "run_times": {"this_property": ["Our DFT code, r²SCAN single point with electric field gradients, 2 runs (10 atoms): 26 s (1,323 k-points) and 39 s (2,560 k-points) on 16 vCPUs (AMD EPYC).", "Our DFT code, r²SCAN single point (10 atoms, 576 k-points): 22 s on 16 vCPUs (AMD EPYC).", "Together these used 23 vCPU-minutes."]}}